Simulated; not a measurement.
{"formula": "Rb2TlCuF6", "space_group": "Fm-3m", "property": "relaxed structure and formation energy", "method": {"name": "r²SCAN", "program": "our DFT code", "known_error": "On oxides and halides in our tests, it missed measured formation enthalpies by 0.07 eV per atom and volumes by 1% on average. Its competing phases and elements may have used any of our builds. Put on one zero, their energies agreed within 0.13 meV per atom in nine of ten, but about one magnetic run in fifty ended in another state."}, "notes": ["A learned potential took the relaxation's first steps, and DFT finished it. No distortion of lower symmetry was looked for, except any that an order of spins or orbitals brings, so the crystal may be unstable against one.", "The values with spin–orbit coupling rest on a further run, with no atom moved and the spins started along c. All the others leave it out. In our tests on six compounds, our DFT code and VASP differed by 0.01 eV per atom on average in the coupling's effect on the formation energy.", "The hull is built from a list of measured and predicted phases of these elements, in the same method. Most of those were relaxed by a learned potential and then loosely by DFT, which in a few left the potential's cell as it was.", "In our tests the cohesive energies of 22 transition metals missed by 0.4 eV per atom on average, and a compound carries its elements' errors in proportion.", "Without spin–orbit coupling, which lowers free atoms of Tl, Pb, Bi and Po, the cohesive energy is too high.", "The formation energy is relative to bcc Rb, hcp Tl, fcc Cu and F₂ molecules.", "Our list of phases has no other structure of this formula, so none was compared.", "The relaxed crystal is itself among the listed phases, one from the Materials Project.", "Without a U, r²SCAN can turn an insulating oxide or halide with moments into a metal.", "r²SCAN can give a metal moments that are too large, or that the real one lacks, and can choose the wrong order."], "caution": "Some of these results are doubtful; see the notes after them.", "structure": {"cell": {"a": 8.738}, "sites": [["Rb", "8c", 0.25, 0.25, 0.25], ["Tl", "4a", 0, 0, 0], ["Cu", "4b", 0.5, 0.5, 0.5], ["F", "24e", 0.2734, 0, 0]], "relaxed_in": "r²SCAN", "before_relaxation": {"source": "a calculated one from the Materials Project", "space_group": "Fm-3m", "cell": {"a": 8.83}, "sites": [["Rb", "8c", 0.25, 0.25, 0.25], ["Tl", "4a", 0, 0, 0], ["Cu", "4b", 0.5, 0.5, 0.5], ["F", "24e", 0.2656, 0, 0]]}}, "values": {"formation_energy_eV_per_atom": -2.351, "energy_above_hull_meV_per_atom": 55, "cohesive_energy_eV_per_atom": 3.63, "band_gap_eV": 0.0, "states_at_fermi_level_per_eV_per_atom": 0.04, "unenhanced_sommerfeld_coefficient_mJ_per_K2_per_mol_of_atoms": 0.1, "density_g_per_cm3": 5.5, "volume_Å3_per_atom": 16.68, "magnetic_order": "antiferromagnetic", "kind_of_order_is_decided_in_this_method": true, "net_moment_μB_per_formula_unit": 0.0, "formation_energy_with_spin_orbit_eV_per_atom": -2.335, "band_gap_with_spin_orbit_eV": 0.0, "states_at_fermi_level_with_spin_orbit_per_eV_per_atom": 0.04, "dimensions_of_bonding": 3, "is_polar": false, "nearest_neighbours_Å": {"Cu–F": 1.98, "Tl–F": 2.39, "Rb–F": 3.1}, "neighbours": {"Rb": "12 F at 3.10 Å [RbF₁₂ cuboctahedron]", "Tl": "6 F at 2.39 Å [TlF₆ octahedron]", "Cu": "6 F at 1.98 Å [CuF₆ octahedron]", "F": "1 Cu at 1.98 Å, 1 Tl at 2.39 Å (Cu–F–Tl 180°) and 4 Rb at 3.10 Å"}, "shortest_distances_of_other_pairs_Å": {"Rb–Tl": 3.78, "Rb–Cu": 3.78}, "lowest_mixture_of_other_formulas": [{"formula": "RbCuF3", "space_group": "I4/mcm", "share_of_atoms": 0.5, "formation_energy_eV_per_atom": -2.38, "structure_is_from": "the Materials Project"}, {"formula": "Rb2TlF5", "space_group": "Pnma", "share_of_atoms": 0.4, "formation_energy_eV_per_atom": -2.572, "structure_is_from": "Alexandria"}, {"formula": "TlF", "space_group": "Pbcm", "share_of_atoms": 0.1, "formation_energy_eV_per_atom": -1.882, "structure_is_from": "the Materials Project"}], "energy_above_that_mixture_meV_per_atom": 55}, "notes_on_the_results": {"notes": ["The states at the Fermi level are averaged over about 0.1 eV. Its bands overlap so little that this average may be what gives it most of them, so they and the Sommerfeld coefficient are only rough.", "Through its 6 F, Tl shares corners with 6 Cu. Through its 6 F, Cu shares corners with 6 Tl. That count leaves out Rb.", "In its magnetic order, a distortion strains the crystal by up to 1.4% and shifts atoms by up to 0.07 Å, which is averaged out in the structure that is given. Before that averaging, Cu has 6 F (4 at 1.93 and 2 at 2.07 Å).", "It has no gap, as the valence and conduction bands overlap, by at least 0.09 eV.", "With spin–orbit coupling it has no gap, as the valence and conduction bands overlap by at least 0.12 eV. Without it there is none, as they overlap by at least 0.09 eV. The two overlaps come from different k-points, so a change in them needn't all be the coupling's."]}, "run_times": {"relaxation_and_ground_state": ["Our DFT code, r²SCAN single point, 14 runs: from 6 s (10 atoms, 5×5×5 k-mesh, light settings) to 22 s (10 atoms, 8×8×8 k-mesh, spin-polarised) on 4 vCPUs (Intel Xeon), summing to 2.8 min.", "Our DFT code, r²SCAN single point, 3 runs (spin-polarised): from 13 s (20 atoms, 256 k-points) to 25 s (40 atoms, 64 k-points, light settings) on 16 vCPUs (Intel Xeon), summing to 56 s.", "Our DFT code, r²SCAN relaxation, 5 runs (spin-polarised): from 11 s (10 atoms, 8×8×8 k-mesh, 3 steps) to 30 s (10 atoms, 6×6×6 k-mesh, 12 steps) on 16 vCPUs (Intel Xeon), summing to 1.8 min.", "Our DFT code, r²SCAN single point with band energies, 4 runs (20 atoms, 256 k-points, spin-polarised): from 17 s (bands at 21 k-points) to 45 s (bands at 88 k-points) on 16 vCPUs (Intel Xeon), summing to 1.9 min.", "Our DFT code, r²SCAN single point with density of states (20 atoms, 64 k-points, 512-point k-mesh for the density of states, spin-polarised): 29 s on 16 vCPUs (Intel Xeon).", "Our DFT code, r²SCAN+SOC single point with density of states (20 atoms, 64 k-points, 512-point k-mesh for the density of states): 1.8 min on 16 vCPUs (Intel Xeon).", "Our DFT code, r²SCAN+SOC single point with band energies (20 atoms, 64 k-points, bands at 13 k-points): 27 s on 16 vCPUs (Intel Xeon).", "Together these used 2.1 vCPU-hours."]}}